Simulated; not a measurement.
{"formula": "Sr4TiN4", "space_group": "P-1", "property": "effective masses", "method": {"name": "r²SCAN without spin–orbit coupling or phonons, as the bare bands' conductivity masses, averaged over each edge's carriers at 300 K", "program": "The DFT code and BoltzTraP2 26.3.1", "known_error": "In our tests against HSE06 with spin–orbit coupling, r²SCAN's mean masses were 8% off for the electrons of 12 semiconductors and 13% off for the holes of nine, which were mostly too light."}, "notes": ["A carrier's mass is the harmonic mean over directions.", "The distance to the next band is the least at one k-point, among the states within 0.1 eV of the edge.", "Coordinates of k are in the reciprocal axes of the conventional cell.", "The remaining notes are on the crystal's structure and ground state.", "The gap in r²SCAN is typically 20 to 30% too narrow, by our tests."], "structure": {"cell": {"a": 6.306, "b": 6.431, "c": 9.255, "alpha": 72.45, "beta": 80.3, "gamma": 67.82}, "sites": [["Sr", "2i", 0.2185, 0.4331, 0.3379], ["Sr", "2i", 0.2258, 0.9601, 0.1173], ["Sr", "2i", 0.2686, 0.7787, 0.5297], ["Sr", "2i", 0.2758, 0.5091, 0.9321], ["Ti", "2i", 0.2747, 0.1539, 0.7448], ["N", "2i", 0.0372, 0.2905, 0.8876], ["N", "2i", 0.0956, 0.1785, 0.583], ["N", "2i", 0.4645, 0.3494, 0.6913], ["N", "2i", 0.4684, 0.8365, 0.8507]], "relaxed_in": "r²SCAN", "starting_structure": "a calculated one from the Materials Project"}, "values": {"electron_mass_mₑ": 0.53, "electron_masses_by_direction_mₑ": {"at 22° from [10−1]": 0.4, "at 25° from the normal to the ac plane": 0.56, "at 9° from [111]": 0.75}, "electron_density_of_states_mass_mₑ": 0.53, "effective_density_of_conduction_states_at_300_K_per_cm3": 9.6e+18, "conduction_bottom_at": "Γ", "distance_to_the_next_conduction_band_eV": 0.37, "hole_mass_mₑ": 1.6, "hole_masses_by_direction_mₑ": {"at 25° from [11−1]": 1.1, "at 21° from [1−10]": 1.4, "at 15° from [1−11]": 4.0}, "hole_density_of_states_mass_mₑ": 2.0, "effective_density_of_valence_states_at_300_K_per_cm3": 7.2e+19, "valence_top_at": "zone-boundary point k = (0.5, 0.5, 0)", "distance_to_the_next_valence_band_eV": 0.11}, "ground_state": {"method": "r²SCAN", "program": "dft", "energy_above_hull_meV_per_atom": 0, "magnetic_order": "none"}, "run_times": {"this_property": ["r²SCAN single point with band energies, 5 runs (18 atoms, 32 k-points): from 10 s (bands at 85 k-points) to 34 s (bands at 320 k-points) on 16 vCPUs (AMD EPYC), summing to 1.9 min.", "BoltzTraP2, band interpolation and Boltzmann transport (18 atoms, 6 bands, 607 irreducible k-points): 6 s on 4 vCPUs (AMD EPYC).", "Together these used 31 vCPU-minutes."]}}